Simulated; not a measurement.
{"formula": "Ti6CoSn2", "space_group": "P-62m", "property": "Bader charges", "method": {"name": "r²SCAN, with Bader's analysis of the density", "program": "our DFT code", "known_error": "In our tests on over 100 crystals, our DFT code's and VASP's mean charges of an element differed by 0.01 e in the median, and by about 0.3 e at most, in perchlorates, where our DFT code's match a calculation with all the electrons."}, "notes": ["Sites are numbered by element in the order of the structure's list, and are given only where an element's atoms differ by 0.05 e or more.", "A Bader charge is not an oxidation state: in a salt it's usually smaller, and in an alloy it also counts how the atoms share the space.", "Our own script averages the atoms' charges, and gives any maximum of the density on a bond between two like atoms of a non-metal or metalloid to those atoms.", "Electrons between the atoms, as in an electride, count as an atom's unless the density has a maximum there.", "The values leave out spin–orbit coupling.", "The remaining notes are on the crystal's structure and ground state.", "r²SCAN puts the magnetic metals Cr, Fe and Co too low in energy beside many of their compounds, so one that has been made can seem unstable, most of all where that element is among its competing phases.", "r²SCAN can give a metal moments that are too large, or that the real one lacks, and can choose the wrong order."], "values": {"mean_charges_e": {"Ti": 0.97, "Co": -2.4, "Sn": -1.7}, "charges_of_unlike_sites_e": {"Ti1": 0.91, "Ti2": 1.02}, "mean_basin_volumes_Å3": {"Ti": 13.1, "Co": 21.4, "Sn": 28.8}}, "structure": {"cell": {"a": 7.526, "c": 3.211}, "sites": [["Ti", "3f", 0.3809, 0, 0], ["Ti", "3g", 0.7609, 0, 0.5], ["Co", "1a", 0, 0, 0], ["Sn", "2d", "1/3", "2/3", 0.5]], "relaxed_in": "r²SCAN", "starting_structure": "a calculated one from the Open Quantum Materials Database"}, "ground_state": {"method": "r²SCAN", "program": "our DFT code", "energy_above_hull_meV_per_atom": 36, "magnetic_order": "antiferromagnetic"}, "run_times": {"this_property": ["Our DFT code, r²SCAN single point with Bader charges (18 atoms, 300 k-points, spin-polarised): 96 s on 16 vCPUs (AMD EPYC)."]}}